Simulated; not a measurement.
{"formula": "K3P6N11", "space_group": "P4_132", "property": "point defect", "of": {"defect": "Ba on K's site", "site": ["K", "8c", 0.7506, 0.7506, 0.7506]}, "method": {"name": "HSE06 supercell at one k-point, with the atoms held where r²SCAN left them after a search in PBEsol, and corrected for its size", "program": "VASP 6.6.1, with our DFT code for the band gap and the permittivities, and pydefect 0.10.1 for the correction"}, "notes": ["VASP then ran HSE06 on six of the defect's structures and on the perfect cell, with the atoms held. Those are the states that were stable in r²SCAN or might become so, and the hybrid hasn't tested any other charge. The valence-band top is the perfect cell's highest level, moved by r²SCAN's step from its k-point to the true top, and the gap of 5.4 eV is HSE06's by our DFT code.", "This Ba has its usual valence at a charge of +1, so at −1 and −3 the last electrons may be trapped on the host's atoms beside it. Only the nearest neighbours are listed, so longer bonds may be left out.", "The remaining notes are on the crystal's structure and ground state.", "The gap in r²SCAN is typically 20 to 30% too narrow, by our tests."], "caution": "Some of these results are doubtful; see the notes after them.", "structure": {"cell": {"a": 10.409}, "sites": [["K", "4a", 0.375, 0.375, 0.375], ["K", "8c", 0.7506, 0.7506, 0.7506], ["P", "24e", 0.0334, 0.8221, 0.5516], ["N", "8c", 0.2037, 0.2037, 0.2037], ["N", "12d", 0.125, 0.1976, 0.4476], ["N", "24e", 0.0139, 0.3556, 0.2791]], "relaxed_in": "r²SCAN", "starting_structure": "a calculated one from the Materials Project"}, "values": {"host_band_gap_eV": 5.39, "stable_charges": [1, -1, -3], "transition_levels": [{"charges": "+1/-1", "above_valence_band_eV": 4.03, "below_conduction_band_eV": 1.37}, {"charges": "-1/-3", "above_valence_band_eV": 5.39, "below_conduction_band_eV": 0.01}]}, "ground_state": {"method": "r²SCAN", "program": "our DFT code", "energy_above_hull_meV_per_atom": 0, "magnetic_order": "none"}, "notes_on_the_results": {"notes": ["Charges from +1 to −3 were calculated, in a supercell of 80 atoms whose images lie 10.4 Å apart. There, at one mean-value k-point, away from Γ, VASP relaxed 25 defect structures with PBEsol, and then, with r²SCAN, the best at each charge that the defect held. A relaxation stops, often at its first step in the second functional, once it is predicted to gain under 4 meV more in the first or 8 meV in the second, and that gain is counted. One that runs out of steps may have up to 50 meV left. The size correction (after Kumagai and Oba) uses a static permittivity of 8.5. Of two sites it is on the one that is lowest at a charge of +1, by 0.83 eV in PBEsol. Its other charges were started only there, and on another site its levels may differ.", "As the Fermi level rises through the gap, the defect's charge goes from +1 to −1, then −3. (+1/−1) lies 4.03 eV above the valence-band top and 1.37 eV below the conduction-band bottom. It takes more than one electron at once (negative U), and there the charge 0 lies 1.20 eV higher. (−1/−3) lies 5.39 eV above the valence-band top and 0.01 eV below the conduction-band bottom. It takes more than one electron at once (negative U), and there the charge −2 lies 0.41 eV higher.", "Counting from the valence-band top, the study from r²SCAN's energies, in the same gap, has (+1/−1) at 3.96 eV; (−1/−3) at 5.30 eV.", "At a charge of +1, it has 6 N at 2.76 to 2.97 Å, where K had 6 N at 2.75 to 2.98 Å. At a charge of −1, it has 8 N at 2.75 to 3.24 Å and 1 P at 2.99 Å, where K had 6 N at 2.75 to 2.98 Å, and one P atom has moved 1.2 Å off its site. At a charge of −3, it has 5 N at 2.45 to 2.91 Å, where K had 6 N at 2.75 to 2.98 Å (of which 1 N is now 4.26 Å away), and lies 0.6 Å off the site, and one N atom has moved 1.9 Å away from the defect's site.", "That near the conduction-band bottom, and at so high a charge, (−1/−3) may not lie in the gap at all, given the error of the correction for the cell's size.", "HSE06 often makes so wide a gap too narrow, by a few tenths of an eV or, in the widest, by over 2 eV, so levels may lie further from one edge or both than is given, and one just inside the true gap may be missed."], "on_the_method": {"known_error": "Twenty donors' levels were 0.13 eV from measured ones on average, but the eight deeper than 0.1 eV were 0.3 off and the worst 1.2."}}, "run_times": {"this_property": ["Our DFT code, r²SCAN single point (80 atoms, 3×3×3 k-mesh): 14 s on 16 vCPUs (Intel Xeon).", "Our DFT code, HSE06 single point (80 atoms, 4 k-points): 1.7 min on 32 vCPUs (Intel Xeon).", "Our DFT code, r²SCAN single point with band energies (80 atoms, 3×3×3 k-mesh, bands at 4 k-points): 13 s on 16 vCPUs (AMD EPYC).", "Our DFT code, r²SCAN DFPT Γ-point phonons, permittivity and Born charges with their ground state (80 atoms, 3×3×3 k-mesh, further k-points of its own for the field's response): 4.7 min on 16 vCPUs (AMD EPYC).", "pydefect, finite-size charge corrections, 40 runs: 2 to 4 s each on 4 vCPUs, summing to 97 s.", "Its runs, timed or not, include those on the perfect crystal, and the semilocal search for the defect's structures."]}}